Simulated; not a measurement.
{"material": "amorphous ZrO₂", "defect": "Ag in place of Zr", "method": "These results are calculated by density functional theory, in the hybrid HSE06 unless a key names another functional. The film is modelled by 6 periodic cells, with no surface, which were chosen from 12 for a low energy and a wide gap. First the learned potential PET-MAD-S 1.6 quenched them from the melt at about 70 K/ps, with springs to keep hot anions from pairing. r²SCAN then aged each by keeping whichever of over 100 local disturbances lowered it, and r²SCAN+rVV10 relaxed it to zero stress. Plain r²SCAN then relaxed its atoms once more. Each site is a random Zr atom of a cell. The film only relaxes about the defect, and isn't melted or annealed with it, so an impurity that was there during growth may be bonded otherwise. Our plane-wave PAW DFT code relaxed each charge at fixed volume and spin, first in r²SCAN (500 eV) from distorted starts and from the neighbouring charges' structures, and then in HSE06 (450 eV) from the best of those, at Γ. Spin–orbit coupling and zero-point motion are left out. Charged cells have Kumagai and Oba's correction, and vertical levels that of Gake et al., both in our own code, with the film's dielectric constants from perturbation theory in r²SCAN, at Γ in one to three of its cells.", "known_error": "In our tests, mostly on vacancies, H and main-group guests in oxides and nitrides, a site's thermodynamic level in HSE06 moved by 0.05 eV in VASP at the same structures (root mean square), by 0.2 in a cell four times as large, and by 0.2 with 60% more starts, which moved a mean of six sites by 0.1. Most hardly moved, and a few by 1 eV or more. Those starts moved HSE06's vertical levels by 0.4 eV, and formation energies in both HSE06 and r²SCAN by 0.2, apart from two sites in Si₃N₄. Where we compared them, HSE06's gaps of such cells lay from about 1.5 eV under measured ones (SiO₂ and AlN) to about 1 over (Nb₂O₅), so whether a level near an edge is in a real film's gap isn't settled.", "check_against_measurements": "In HSE06, eleven vertical levels in amorphous oxides were 0.9 eV from measured absorption, photoemission and detrapping energies (root mean square), which misses our bar of 0.6, though an absorption also has the attraction that these leave out. The error in a change was 1.2 eV, against 2.1 for predicting none. HSE06's thermodynamic levels in two silicate glasses failed against redox potentials in melts: under 80% of pairs were in order, and changes were worse than predicting none. A melt compensates each charge and these cells don't, and the errors follow the defect's charge, by about 1 eV for each unit.", "definitions": "A level is the Fermi level at which two relaxed charges are equal in energy, whatever barrier lies between them. A vertical level keeps the atoms of its first charge, and has no attraction between electron and hole. Each method's edges are its own highest filled and lowest empty levels of the same cell with nothing added. They can be tail states, and they and the film's own traps can lie on the miscoordinated atoms that a fast quench leaves. U is the level at which a charge gains an electron less that at which it loses one. It is given only at sites where every carrier is on or beside the defect, and the spin on the Ag changes in both steps with no bond between anions made or broken, so its mean needn't be the difference of the mean levels. A carrier counts as spread if under about half of it lies in a sphere of 15 atoms' volume. So small a cell can't hold a shallow, hydrogen-like state. A state with no unpaired electron is spin-restricted. Each method has its own state of each charge, which is the lowest that it found, except that one with a spread carrier has to be 0.7 eV lower to count, and one with a carrier trapped elsewhere 0.5 eV. Charges that weren't tried can be lower, as the film itself can trap further carriers. A bond is any contact within 0.45 Å of the covalent radii's sum that no third atom bridges at over 80°. Formation energies have the Fermi level at the method's own valence edge, and exchange atoms with fcc Ag and ω-Zr. They leave out what the glass itself gained, where undoing the defect shows a gain. If the Ag held all the change, its formal valence would be the charge plus 4. An atom's spin or share is that in its Voronoi cell.", "charges_tried": ["0", "−1", "−2", "−3"], "site": "6 of 6", "place_angstrom": [4.86, 4.76, 6.45], "bonds_of_the_Zr_that_was_there_in_r2scan": "O at 2.03, O at 2.09, O at 2.14, O at 2.14, O at 2.21, O at 2.35, O at 2.40 Å", "the_host_cells_atoms_by_number_of_bonds_in_r2scan": {"O": {"2": 3, "3": 46, "4": 23}, "Zr": {"5": 1, "6": 15, "7": 19, "8": 1}}, "structure_before_relaxing_made_from_the_r2scan_host": {"lattice_angstrom": [[10.994, 0.081, 0.074], [0.081, 10.905, 0.126], [0.074, 0.126, 11.398]], "positions_angstrom": {"O1": [4.86, 6.27, 2.72], "O2": [1.33, 9.78, 9.16], "O3": [1.56, 4.63, 2.19], "O4": [8.63, 9.08, 5.44], "O5": [1.15, 8.59, 0.86], "O6": [3.17, 3.55, 7.18], "O7": [1.29, 1.63, 1.76], "O8": [3.25, 0.79, 4.55], "O9": [8.78, 1.88, 11.35], "O10": [1.94, 6.89, 8.3], "O11": [4.23, 0.2, 7.14], "O12": [4.74, 4.0, 4.58], "O13": [1.36, 8.25, 5.72], "O14": [10.68, 7.02, 3.38], "O15": [9.12, 9.49, 0.29], "O16": [6.85, 5.17, 5.95], "O17": [9.93, 2.84, 2.06], "O18": [4.96, 5.86, 8.53], "O19": [7.55, 9.6, 9.31], "O20": [2.74, 5.62, 5.71], "O21": [7.05, 10.8, 6.62], "O22": [7.15, 7.21, 10.56], "O23": [6.08, 8.7, 4.34], "O24": [2.41, 1.27, 8.63], "O25": [8.53, 10.79, 3.04], "O26": [8.61, 3.41, 7.22], "O27": [5.68, 0.13, 3.44], "O28": [7.58, 5.42, 1.07], "O29": [0.25, 1.06, 4.26], "O30": [7.29, 3.99, 10.38], "O31": [9.87, 10.48, 9.27], "O32": [3.7, 9.11, 5.3], "O33": [3.99, 8.4, 8.26], "O34": [10.1, 6.32, 1.08], "O35": [4.88, 6.81, 5.82], "O36": [9.74, 4.17, 11.08], "O37": [2.22, 6.03, 0.09], "O38": [5.79, 3.35, 7.77], "O39": [5.4, 1.76, 5.48], "O40": [8.26, 4.4, 3.23], "O41": [3.13, 10.69, 11.05], "O42": [10.56, 3.95, 4.82], "O43": [4.65, 7.76, 10.76], "O44": [3.84, 3.52, 2.21], "O45": [0.65, 4.57, 8.17], "O46": [1.56, 3.14, 10.99], "O47": [7.77, 1.54, 8.84], "O48": [0.28, 0.12, 0.01], "O49": [0.97, 2.34, 6.91], "O50": [8.19, 2.13, 5.07], "O51": [9.76, 0.25, 6.69], "O52": [10.43, 7.45, 10.1], "O53": [6.68, 10.76, 0.66], "O54": [9.17, 5.47, 8.89], "O55": [4.88, 5.27, 11.4], "O56": [10.93, 6.08, 6.26], "O57": [7.51, 7.74, 2.2], "O58": [3.2, 4.48, 9.71], "O59": [2.13, 3.36, 4.54], "O60": [9.99, 8.19, 7.39], "O61": [2.49, 6.91, 3.2], "O62": [8.65, 6.5, 4.8], "O63": [4.62, 2.54, 10.69], "O64": [10.85, 9.64, 4.29], "O65": [10.77, 2.22, 9.39], "O66": [2.59, 9.57, 2.97], "O67": [6.43, 2.47, 2.07], "O68": [5.2, 10.3, 9.78], "O69": [3.85, 0.82, 1.68], "O70": [1.78, 10.8, 6.7], "O71": [5.13, 8.7, 1.71], "O72": [6.96, 8.06, 7.41], "Zr73": [1.81, 3.17, 8.94], "Zr74": [8.81, 6.31, 2.68], "Zr75": [0.59, 2.77, 3.28], "Zr76": [10.78, 2.15, 0.3], "Zr77": [8.27, 11.0, 10.63], "Zr78": [2.06, 10.68, 1.35], "Zr79": [8.59, 9.63, 7.56], "Zr80": [4.85, 0.69, 11.36], "Zr81": [5.99, 8.37, 9.26], "Zr82": [1.09, 4.3, 6.12], "Zr83": [8.92, 3.3, 9.26], "Zr84": [1.01, 6.73, 1.73], "Zr85": [5.31, 10.55, 5.5], "Zr86": [2.97, 1.64, 6.38], "Zr87": [1.74, 10.13, 4.79], "Zr88": [10.83, 6.56, 8.28], "Zr89": [9.38, 0.24, 4.6], "Zr90": [4.16, 8.17, 3.35], "Zr91": [8.58, 4.17, 5.24], "Zr92": [4.9, 2.08, 3.3], "Zr93": [6.91, 7.29, 5.61], "Zr94": [7.09, 1.93, 6.89], "Zr95": [8.93, 6.11, 10.81], "Zr96": [6.99, 9.75, 2.47], "Zr97": [0.28, 0.51, 7.99], "Zr98": [10.95, 9.33, 10.79], "Zr99": [10.35, 7.87, 5.25], "Zr100": [8.01, 3.36, 1.32], "Zr101": [3.33, 10.3, 8.94], "Zr102": [2.94, 4.11, 0.49], "Zr103": [3.01, 7.53, 6.56], "Zr104": [3.26, 4.99, 3.58], "Zr105": [5.44, 4.09, 9.67], "Zr106": [3.37, 6.56, 9.74], "Zr107": [5.81, 6.78, 0.9], "Ag108": [4.86, 4.76, 6.45]}}, "gap_in_hse06_ev": 5.24, "gap_in_r2scan_ev": 4.07, "levels": [{"charges": "0/−1", "above_valence_edge_in_hse06_ev": 1.44, "below_conduction_edge_in_hse06_ev": 3.8, "above_valence_edge_in_r2scan_ev": 0.42}, {"charges": "−1/−2", "above_valence_edge_in_hse06_ev": 1.79, "below_conduction_edge_in_hse06_ev": 3.45, "above_valence_edge_in_r2scan_ev": 1.21}, {"charges": "−2/−3", "above_valence_edge_in_hse06_ev": 2.09, "below_conduction_edge_in_hse06_ev": 3.15, "above_valence_edge_in_r2scan_ev": 1.55}], "vertical_levels": [{"from_charge": "0", "to_charge": "−1", "above_valence_edge_in_hse06_ev": 3.04, "below_conduction_edge_in_hse06_ev": 2.2}, {"from_charge": "−1", "to_charge": "−2", "above_valence_edge_in_hse06_ev": 3.01, "below_conduction_edge_in_hse06_ev": 2.23}, {"from_charge": "−2", "to_charge": "−1", "above_valence_edge_in_hse06_ev": 0.74, "below_conduction_edge_in_hse06_ev": 4.5}, {"from_charge": "−2", "to_charge": "−3", "above_valence_edge_in_hse06_ev": 3.62, "below_conduction_edge_in_hse06_ev": 1.62}, {"from_charge": "−3", "to_charge": "−2", "above_valence_edge_in_hse06_ev": 0.84, "below_conduction_edge_in_hse06_ev": 4.4}], "u_by_charge_in_hse06_ev": {"−2": 0.3}, "states_in_hse06": [{"charge": "0", "unpaired_electrons": 1, "carriers": "on or beside the defect", "lowest_of_the_charges_tried_at_fermi_levels": "below 1.44 eV", "formation_energy_in_r2scan_ev": 11.61, "bonds_of_the_added_Ag": "O at 2.12, O at 2.14, O at 2.19, O at 2.35 Å", "new_bonds_between_anions": ["O12–O39 at 1.44 Å"], "atoms_with_most_spin": [{"atom": "Ag108", "spin": 0.47}, {"atom": "O38", "spin": 0.16, "from_the_added_atom_angstrom": 2.1, "bonds": "Zr at 2.03, Zr at 2.07, Ag at 2.14 Å"}, {"atom": "O16", "spin": 0.16, "from_the_added_atom_angstrom": 2.1, "bonds": "Zr at 2.06, Zr at 2.10, Ag at 2.12 Å"}], "other_minima": [{"uncorrected_energy_over_this_in_hse06_ev": 0.25, "unpaired_electrons": 1}, {"uncorrected_energy_over_this_in_hse06_ev": 0.36, "unpaired_electrons": 1, "carriers": "some trapped elsewhere in the film"}, {"uncorrected_energy_over_this_in_hse06_ev": 0.86, "unpaired_electrons": 3, "carriers": "some trapped elsewhere in the film"}, {"uncorrected_energy_over_this_in_hse06_ev": 1.33, "unpaired_electrons": 3}], "unpaired_electrons_tried_in_either_method": [1, 3], "starts": {"HSE06": 8, "r²SCAN": 24}, "largest_force_ev_per_angstrom": 0.01, "relaxed_positions_of_atoms_that_moved_over_0.15_angstrom": {"O4": [8.7, 9.25, 5.44], "O12": [5.19, 2.92, 4.66], "O18": [5.18, 6.11, 8.9], "O20": [2.38, 5.67, 5.52], "O27": [5.79, 0.2, 3.52], "O35": [4.67, 6.68, 5.54], "O38": [5.84, 3.24, 8.0], "O39": [5.2, 1.97, 5.73], "O56": [10.71, 6.02, 6.28], "O62": [8.5, 6.66, 4.75], "O67": [6.49, 2.44, 1.76], "O69": [3.92, 0.7, 1.53], "Zr80": [4.86, 0.67, 11.13], "Zr92": [4.95, 1.94, 2.83], "Zr93": [6.71, 7.16, 5.62], "Ag108": [4.94, 4.62, 6.63]}}, {"charge": "−1", "unpaired_electrons": 0, "carriers": "on or beside the defect", "lowest_of_the_charges_tried_at_fermi_levels": "above 1.44 eV and below 1.79 eV", "formation_energy_in_r2scan_ev": 12.03, "correction_included_in_hse06_ev": 0.07, "bonds_of_the_added_Ag": "O at 1.96, O at 1.98, O at 1.99, O at 2.03, O at 2.46 Å", "other_minima": [{"uncorrected_energy_over_this_in_hse06_ev": 0.21, "unpaired_electrons": 0}, {"uncorrected_energy_over_this_in_hse06_ev": 0.32, "unpaired_electrons": 2}, {"uncorrected_energy_over_this_in_hse06_ev": 0.36, "unpaired_electrons": 0}, {"uncorrected_energy_over_this_in_hse06_ev": 0.54, "unpaired_electrons": 2}, {"uncorrected_energy_over_this_in_hse06_ev": 3.36, "unpaired_electrons": 2, "carriers": "some trapped elsewhere in the film"}], "unpaired_electrons_tried_in_either_method": [0, 2], "starts": {"HSE06": 7, "r²SCAN": 27}, "largest_force_ev_per_angstrom": 0.034, "relaxed_positions_of_atoms_that_moved_over_0.15_angstrom": {"O4": [8.74, 9.35, 5.47], "O6": [3.54, 3.29, 7.3], "O7": [1.35, 1.68, 1.63], "O9": [8.81, 1.73, 11.37], "O16": [6.85, 4.93, 5.8], "O18": [5.13, 6.11, 8.83], "O19": [7.35, 9.59, 9.23], "O20": [2.33, 5.61, 5.71], "O21": [6.84, 10.65, 6.77], "O22": [7.24, 7.08, 10.56], "O25": [8.61, 10.61, 2.96], "O26": [9.09, 3.48, 7.16], "O29": [0.39, 0.98, 4.13], "O30": [7.22, 3.78, 10.48], "O33": [4.06, 8.53, 8.38], "O35": [4.54, 6.74, 5.31], "O38": [6.08, 3.39, 8.1], "O39": [5.36, 1.7, 5.65], "O41": [3.47, 10.7, 11.16], "O42": [10.46, 3.89, 4.65], "O43": [4.79, 7.95, 10.77], "O45": [0.76, 4.68, 8.12], "O46": [1.49, 3.34, 10.93], "O48": [0.41, 0.12, -0.05], "O50": [8.32, 1.85, 4.8], "O55": [4.82, 5.44, 11.5], "O56": [10.63, 6.08, 6.29], "O58": [3.21, 4.7, 9.67], "O62": [8.39, 6.77, 4.7], "O63": [4.38, 2.9, 10.95], "O64": [10.94, 9.53, 4.24], "O67": [6.26, 2.34, 1.75], "O68": [5.27, 11.55, 9.61], "O72": [6.92, 7.83, 7.25], "Zr80": [5.02, 1.09, 11.56], "Zr81": [6.12, 7.97, 9.14], "Zr82": [0.77, 4.31, 6.06], "Zr83": [8.87, 3.27, 9.12], "Zr86": [2.88, 1.7, 6.23], "Zr91": [8.5, 3.69, 5.24], "Zr93": [6.59, 7.01, 5.54], "Zr94": [6.03, 1.3, 7.76], "Zr101": [3.41, 10.44, 9.09], "Zr104": [3.23, 5.04, 3.8], "Zr105": [5.42, 4.32, 9.85], "Zr106": [3.37, 6.75, 9.86], "Ag108": [5.22, 4.03, 6.43]}}, {"charge": "−2", "unpaired_electrons": 1, "carriers": "on or beside the defect", "lowest_of_the_charges_tried_at_fermi_levels": "above 1.79 eV and below 2.09 eV", "formation_energy_in_r2scan_ev": 13.23, "correction_included_in_hse06_ev": 0.28, "bonds_of_the_added_Ag": "O at 2.06, O at 2.14, O at 2.16, O at 2.17, O at 2.53 Å", "atoms_with_most_spin": [{"atom": "Ag108", "spin": 0.49}, {"atom": "O16", "spin": 0.15, "from_the_added_atom_angstrom": 2.1, "bonds": "Zr at 2.03, Ag at 2.06, Zr at 2.10 Å"}, {"atom": "O38", "spin": 0.11, "from_the_added_atom_angstrom": 2.2, "bonds": "Zr at 2.06, Zr at 2.08, Ag at 2.16, Zr at 2.64 Å"}, {"atom": "O12", "spin": 0.11, "from_the_added_atom_angstrom": 2.1, "bonds": "Zr at 1.99, Zr at 2.09, Ag at 2.14 Å"}], "other_minima": [{"uncorrected_energy_over_this_in_hse06_ev": 0.08, "unpaired_electrons": 1}], "unpaired_electrons_tried_in_either_method": [1], "starts": {"HSE06": 4, "r²SCAN": 18}, "largest_force_ev_per_angstrom": 0.026, "relaxed_positions_of_atoms_that_moved_over_0.15_angstrom": {"O4": [8.74, 9.4, 5.48], "O6": [3.59, 3.19, 7.53], "O9": [8.79, 1.72, 11.39], "O12": [4.8, 3.86, 4.41], "O16": [6.96, 5.04, 5.78], "O18": [5.13, 6.09, 8.81], "O19": [7.36, 9.57, 9.24], "O20": [2.36, 5.59, 5.74], "O21": [6.83, 10.67, 6.79], "O22": [7.24, 7.08, 10.54], "O24": [2.26, 1.26, 8.8], "O25": [8.62, 10.6, 2.97], "O26": [9.11, 3.48, 7.14], "O27": [5.81, 0.25, 3.5], "O29": [0.39, 1.01, 4.13], "O30": [7.18, 3.78, 10.56], "O33": [4.06, 8.51, 8.37], "O35": [4.56, 6.75, 5.29], "O36": [9.6, 4.08, 11.06], "O37": [2.24, 6.18, 0.19], "O38": [6.29, 3.35, 8.19], "O39": [5.33, 1.73, 5.75], "O41": [3.47, 10.68, 11.17], "O42": [10.47, 3.89, 4.64], "O43": [4.8, 7.96, 10.76], "O45": [0.77, 4.69, 8.11], "O46": [1.47, 3.35, 10.93], "O47": [7.85, 1.35, 8.79], "O48": [0.41, 0.12, -0.08], "O49": [1.08, 2.48, 6.97], "O50": [8.3, 1.87, 4.78], "O55": [4.83, 5.44, 11.47], "O56": [10.64, 6.1, 6.26], "O58": [3.18, 4.73, 9.69], "O62": [8.41, 6.9, 4.64], "O63": [4.34, 2.89, 10.92], "O67": [6.24, 2.35, 1.73], "O68": [5.26, 11.54, 9.63], "O70": [1.76, 10.95, 6.65], "O72": [6.93, 7.85, 7.24], "Zr73": [1.91, 3.28, 8.91], "Zr79": [8.62, 9.8, 7.53], "Zr80": [5.01, 1.1, 11.56], "Zr81": [6.13, 7.96, 9.12], "Zr82": [0.78, 4.32, 6.05], "Zr83": [8.77, 3.25, 9.09], "Zr91": [8.5, 3.72, 5.23], "Zr93": [6.62, 7.02, 5.53], "Zr94": [6.01, 1.33, 7.77], "Zr101": [3.4, 10.43, 9.11], "Zr104": [3.29, 5.01, 3.8], "Zr105": [5.39, 4.27, 9.8], "Zr106": [3.38, 6.76, 9.84], "Ag108": [5.23, 4.15, 6.49]}}, {"charge": "−3", "unpaired_electrons": 0, "carriers": "on or beside the defect", "lowest_of_the_charges_tried_at_fermi_levels": "above 2.09 eV", "formation_energy_in_r2scan_ev": 14.78, "correction_included_in_hse06_ev": 0.56, "bonds_of_the_added_Ag": "O at 2.29, O at 2.30, O at 2.30, O at 2.50 Å", "unpaired_electrons_tried_in_either_method": [0, 2], "starts": {"HSE06": 2, "r²SCAN": 16}, "largest_force_ev_per_angstrom": 0.032, "relaxed_positions_of_atoms_that_moved_over_0.15_angstrom": {"O2": [1.5, 9.7, 9.26], "O3": [1.28, 4.62, 1.97], "O4": [8.78, 9.47, 5.49], "O6": [3.95, 2.94, 8.03], "O7": [1.24, 1.63, 1.61], "O8": [3.37, 0.86, 4.63], "O9": [8.76, 1.69, 11.33], "O11": [4.26, 0.06, 7.33], "O12": [4.97, 3.8, 4.35], "O16": [7.06, 5.09, 5.8], "O17": [9.89, 2.81, 1.91], "O18": [5.14, 6.04, 8.77], "O19": [7.36, 9.52, 9.22], "O20": [2.48, 5.58, 5.87], "O21": [6.86, 10.7, 6.79], "O22": [7.24, 7.07, 10.51], "O24": [2.29, 1.17, 8.8], "O25": [8.62, 10.6, 2.98], "O26": [9.18, 3.46, 7.12], "O27": [5.81, 0.3, 3.53], "O29": [0.41, 1.06, 4.13], "O30": [7.04, 3.7, 10.61], "O35": [4.55, 6.74, 5.19], "O36": [9.51, 4.06, 10.99], "O37": [2.25, 6.25, 0.16], "O38": [6.59, 3.3, 8.23], "O39": [5.28, 1.73, 5.93], "O41": [3.47, 10.68, 11.23], "O42": [10.45, 3.89, 4.64], "O43": [4.81, 8.0, 10.7], "O44": [3.65, 3.66, 2.27], "O45": [0.76, 4.67, 8.1], "O46": [1.43, 3.32, 10.91], "O47": [7.95, 1.21, 8.73], "O48": [0.39, 0.1, -0.13], "O49": [1.39, 2.6, 6.93], "O50": [8.27, 1.87, 4.8], "O51": [9.97, 0.32, 6.71], "O55": [4.79, 5.46, 11.38], "O56": [10.69, 6.13, 6.22], "O57": [7.49, 7.75, 2.04], "O58": [3.11, 4.74, 9.66], "O59": [2.05, 3.57, 4.43], "O62": [8.42, 7.03, 4.57], "O63": [4.25, 2.88, 10.97], "O67": [6.17, 2.33, 1.69], "O68": [5.34, 11.55, 9.73], "O69": [3.76, 0.95, 1.81], "O72": [6.88, 7.86, 7.17], "Zr75": [0.6, 2.86, 3.1], "Zr76": [10.73, 2.12, 0.14], "Zr77": [8.19, 10.85, 10.63], "Zr79": [8.64, 9.86, 7.52], "Zr80": [5.01, 1.14, 11.62], "Zr81": [6.15, 7.9, 9.06], "Zr82": [0.83, 4.35, 6.0], "Zr83": [8.66, 3.24, 9.01], "Zr86": [3.14, 1.61, 6.54], "Zr91": [8.48, 3.73, 5.24], "Zr93": [6.64, 6.97, 5.48], "Zr94": [6.05, 1.35, 7.84], "Zr97": [0.34, 0.46, 8.13], "Zr100": [7.92, 3.32, 1.17], "Zr101": [3.43, 10.35, 9.21], "Zr102": [2.85, 4.25, 0.52], "Zr104": [3.51, 5.05, 3.92], "Zr105": [5.28, 4.14, 9.66], "Zr106": [3.39, 6.75, 9.82], "Ag108": [5.03, 4.36, 6.58]}}]}